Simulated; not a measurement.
{"formula": "Ag2GeTe3", "space_group": "Cc", "property": "Raman spectrum", "method": {"name": "harmonic modes at Γ, from force constants by displacements in r²SCAN+rVV10, and Born charges and Raman tensors by perturbation theory in r²SCAN, with Placzek's formula for a powder's areas at 532 nm and 300 K, off resonance", "program": "The DFT code, with our own scripts for the modes, their symmetries and their areas", "known_error": "In our tests on 40 insulators, half of 110 measured Raman lines were met within 1.4%, and nine in ten within 7%."}, "notes": ["Those differ slightly, which adds to the error of any difference between the runs, and can by itself fail a check.", "Strongest means of largest area. Widths aren't calculated, and a narrow line may stand taller.", "Only a few kinds of bond are examined in naming a mode's motion, so it may also stretch others.", "Polar modes are given at their transverse frequencies, with only the Raman area that is scattered within about 15 cm⁻¹ of those. Their longitudinal and oblique waves scatter at other frequencies, and are left out of the lines, the total and the shares.", "Stability away from Γ wasn't calculated.", "The remaining notes are on the crystal's structure and ground state.", "r²SCAN+rVV10 puts Cu's and Ag's filled d levels too high, so such a compound's gap is typically 0.6 to 1.1 eV too narrow, and can close.", "With spin–orbit coupling a gap in r²SCAN+rVV10 is usually too narrow, so it needn't be nearer the real one than the gap without."], "caution": "Some of these results are doubtful; see the notes after them.", "values": {"lines_allowed_by_symmetry": 33, "strongest_line_cm-1": null, "strongest_line_percent_of_area": null, "strongest_line_efficiency_1e-9_per_cm_per_sr": null, "total_efficiency_1e-9_per_cm_per_sr": null, "lines": [{"frequency_cm-1": 19, "symmetry": "A′", "area_percent_of_strongest": null, "kinetic_energy_and_motion": "Ag 60%, Te 39%"}, {"frequency_cm-1": 24, "symmetry": "A″", "area_percent_of_strongest": null, "kinetic_energy_and_motion": "Ag 52%, Te 43%"}, {"frequency_cm-1": 27, "symmetry": "A′", "area_percent_of_strongest": null, "kinetic_energy_and_motion": "Ag 51%, Te 45%"}, {"frequency_cm-1": 30, "symmetry": "A″", "area_percent_of_strongest": null, "kinetic_energy_and_motion": "Ag 61%, Te 39%"}, {"frequency_cm-1": 37, "symmetry": "A″", "area_percent_of_strongest": null, "kinetic_energy_and_motion": "Ag 61%, Te 31%"}, {"frequency_cm-1": 41, "symmetry": "A′", "area_percent_of_strongest": null, "kinetic_energy_and_motion": "Ag 53%, Te 38%"}, {"frequency_cm-1": 49, "symmetry": "A′", "area_percent_of_strongest": null, "kinetic_energy_and_motion": "Ag 48%, Te 40%"}, {"frequency_cm-1": 54, "symmetry": "A″", "area_percent_of_strongest": null, "kinetic_energy_and_motion": "Te 47%, Ag 36%, Ge 16%"}, {"frequency_cm-1": 58, "symmetry": "A″", "area_percent_of_strongest": null, "kinetic_energy_and_motion": "Ag 45%, Te 43%"}, {"frequency_cm-1": 64, "symmetry": "A′", "area_percent_of_strongest": null, "kinetic_energy_and_motion": "Te 52%, Ge 25%, Ag 24%"}, {"frequency_cm-1": 83, "symmetry": "A′", "area_percent_of_strongest": null, "kinetic_energy_and_motion": "Ag 64%, Te 31%; stretches Ag–Te"}, {"frequency_cm-1": 90, "symmetry": "A″", "area_percent_of_strongest": null, "kinetic_energy_and_motion": "Ag 64%, Te 31%; stretches Ag–Te"}, {"frequency_cm-1": 98, "symmetry": "A″", "area_percent_of_strongest": null, "kinetic_energy_and_motion": "Te 50%, Ag 41%; stretches Ag–Te"}, {"frequency_cm-1": 102, "symmetry": "A′", "area_percent_of_strongest": null, "kinetic_energy_and_motion": "Te 49%, Ag 41%; stretches Ag–Te"}, {"frequency_cm-1": 105, "symmetry": "A″", "area_percent_of_strongest": null, "kinetic_energy_and_motion": "Te 62%, Ag 31%; stretches Ag–Te"}, {"frequency_cm-1": 113, "symmetry": "A′", "area_percent_of_strongest": null, "kinetic_energy_and_motion": "Te 80%, Ag 20%; stretches Ag–Te"}, {"frequency_cm-1": 118, "symmetry": "A″", "area_percent_of_strongest": null, "kinetic_energy_and_motion": "Te 65%, Ag 34%; stretches Ag–Te"}, {"frequency_cm-1": 130, "symmetry": "A′", "area_percent_of_strongest": null, "kinetic_energy_and_motion": "Te 87%"}, {"frequency_cm-1": 131, "symmetry": "A″", "area_percent_of_strongest": null, "kinetic_energy_and_motion": "Te 86%"}, {"frequency_cm-1": 135, "symmetry": "A′", "area_percent_of_strongest": null, "kinetic_energy_and_motion": "Te 60%, Ag 40%; stretches Ag–Te"}, {"frequency_cm-1": 136, "symmetry": "A″", "area_percent_of_strongest": null, "kinetic_energy_and_motion": "Te 69%, Ag 29%; stretches Ag–Te"}, {"frequency_cm-1": 138, "symmetry": "A″", "area_percent_of_strongest": null, "kinetic_energy_and_motion": "Te 74%, Ag 24%; stretches Ag–Te"}, {"frequency_cm-1": 141, "symmetry": "A′", "area_percent_of_strongest": null, "kinetic_energy_and_motion": "Te 54%, Ag 46%; stretches Ag–Te"}, {"frequency_cm-1": 145, "symmetry": "A′", "area_percent_of_strongest": null, "kinetic_energy_and_motion": "Te 60%, Ag 39%; stretches Ag–Te"}, {"frequency_cm-1": 147, "symmetry": "A″", "area_percent_of_strongest": null, "kinetic_energy_and_motion": "Te 66%, Ag 32%; stretches Ag–Te"}, {"frequency_cm-1": 150, "symmetry": "A′", "area_percent_of_strongest": null, "kinetic_energy_and_motion": "Te 59%, Ag 40%; stretches Ag–Te"}, {"frequency_cm-1": 155, "symmetry": "A″", "area_percent_of_strongest": null, "kinetic_energy_and_motion": "Te 54%, Ag 45%; stretches Ag–Te"}, {"frequency_cm-1": 174, "symmetry": "A′", "area_percent_of_strongest": null, "kinetic_energy_and_motion": "Ge 64%, Te 36%; stretches Ge–Te"}, {"frequency_cm-1": 191, "symmetry": "A″", "area_percent_of_strongest": null, "kinetic_energy_and_motion": "Ge 77%, Te 22%; stretches Ge–Te"}, {"frequency_cm-1": 206, "symmetry": "A″", "area_percent_of_strongest": null, "kinetic_energy_and_motion": "Ge 69%, Te 31%; stretches Ge–Te"}, {"frequency_cm-1": 215, "symmetry": "A′", "area_percent_of_strongest": null, "kinetic_energy_and_motion": "Ge 72%, Te 28%; stretches Ge–Te"}, {"frequency_cm-1": 232, "symmetry": "A″", "area_percent_of_strongest": null, "kinetic_energy_and_motion": "Ge 72%, Te 28%; stretches Ge–Te"}, {"frequency_cm-1": 233, "symmetry": "A′", "area_percent_of_strongest": null, "kinetic_energy_and_motion": "Ge 73%, Te 27%; stretches Ge–Te"}], "optical_modes_by_where_symmetry_allows_them": {"Raman and infrared": "16A′ + 17A″"}, "mean_electronic_permittivity": null}, "structure": {"cell": {"a": 7.511, "b": 13.495, "c": 7.538, "beta": 106.66}, "sites": [["Ag", "4a", 0, 0.0948, 0], ["Ag", "4a", 0.048, 0.2653, 0.5526], ["Ge", "4a", 0.0453, 0.4183, 0.0455], ["Te", "4a", 0.4252, 0.2384, 0.6688], ["Te", "4a", 0.4015, 0.4154, 0.1215], ["Te", "4a", 0.3971, 0.073, 0.175]], "relaxed_in": "r²SCAN+rVV10", "starting_structure": "a calculated one from the Open Quantum Materials Database"}, "ground_state": {"method": "r²SCAN+rVV10", "program": "dft", "energy_above_hull_meV_per_atom": 13, "magnetic_order": "none"}, "notes_on_the_results": {"notes": ["In r²SCAN+rVV10 the crystal has almost no gap, so any laser would be in resonance.", "In r²SCAN+rVV10 the least direct gap is only 0.23 eV, under our limit of 0.3 eV, below which the response to a field may not be converged.", "In r²SCAN+rVV10 the least direct gap is only 0.23 eV, under our limit of 0.7 eV, below which a response of third order depends strongly on the gap, and may not be converged. So the lines' areas, the permittivity and any longitudinal frequency are unsettled, and nothing that rests on them counts as a value.", "Its lines under 50 cm⁻¹ aren't counted among the strongest, in the shares or in the efficiencies. They lie close to the laser's own line, and their areas go nearly as the inverse square of an unsure frequency. As calculated, and in percent of the strongest line above 50 cm⁻¹, those areas are 148 at 19, 4 at 24, 12 at 27, 31 at 30, 4 at 37, 4 at 41 and 52 at 49 cm⁻¹.", "By the unsettled areas, the line of largest area above 50 cm⁻¹, at 130 cm⁻¹ and of symmetry A′, has an efficiency of 380834 × 10⁻⁹ per cm and steradian, and 42% of the area of all the transverse lines above 50 cm⁻¹. Together, they have 912864 × 10⁻⁹ per cm and steradian.", "In the vibration at 130 cm⁻¹, with the largest move of an atom taken as 0.1 Å, the first-order changes of length include +0.04 to +0.07 Å for Ge–Te (2.57 to 2.70 Å long, and changing most at 2.68) and −0.10 to +0.02 Å for Ag–Te (2.72 to 2.91 Å long, and changing most at 2.74).", "For the three strongest lines above 50 cm⁻¹ by the unsettled areas, the sites with at least 15% of the kinetic energy are: Te3 (48%) and Te2 (29%) in the A′ line at 130 cm⁻¹; Ge (72%) and Te1 (19%) in the A′ line at 215 cm⁻¹; Te1 (35%) and Ag2 (28%) in the A′ line at 102 cm⁻¹. An element's sites are numbered in the structure's order.", "With a least direct gap of only 0.23 eV in r²SCAN+rVV10, the Raman strengths are rough, and in our test a gap of 1.2 eV gave ZnO the wrong strongest line. They grow fast as a gap narrows, so any error in the gap shows in them, and a laser of 2.33 eV that is near the real gap, or above it, gives other strengths, by resonance.", "The lowest frequency is too near zero to tell whether the crystal would distort, since for such a vibration a real one under 20 cm⁻¹ can't be told from an imaginary one.", "Spin–orbit coupling, which this spectrum leaves out, closes the crystal's calculated gap, and if it closes the real one these values don't hold.", "The remaining notes are on the crystal's structure and ground state.", "The crystal's relaxation moved far from the starting structure."]}, "run_times": {"this_property": ["r²SCAN+rVV10 finite-difference Γ-point phonons with their ground state (12 atoms, 5×5×5 k-mesh): 8.6 min on 16 vCPUs (AMD EPYC).", "r²SCAN+rVV10 finite-difference Γ-point phonons with their ground state (12 atoms, 8×8×8 k-mesh): 41 min on 16 vCPUs (Intel Xeon).", "r²SCAN DFPT permittivity and Born charges with their ground state (12 atoms, 5×5×5 k-mesh, 8×8×8 k-mesh for the field's response in a reduced basis): 22 min on 16 vCPUs (AMD EPYC).", "r²SCAN DFPT permittivity and Born charges with their ground state (12 atoms, 8×8×8 k-mesh, further k-points of its own for the field's response): 9.5 min on 16 vCPUs (AMD EPYC).", "r²SCAN DFPT Raman tensors and χ⁽²⁾ with their ground state (12 atoms, 3×3×3 k-mesh, 490-point k-mesh for the density and further k-points of its own for the field's response): 2.9 h on 16 vCPUs (Intel Xeon).", "Together these used 68 vCPU-hours."]}}